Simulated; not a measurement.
{"formula": "Li2EuSiS4", "space_group": "I-42m", "property": "band gap", "method": {"name": "HSE06, without phonons or spin–orbit coupling", "program": "our DFT code", "known_error": "In our tests on three rock-salt chalcogenides of divalent europium, HSE06's gap was 1 to 1.5 eV narrower than the measured one, and we have no test on its other compounds."}, "notes": ["With divalent europium this gap depends on the code: VASP's is usually about 0.3 eV narrower than our DFT code's.", "HSE06 with spin–orbit coupling isn't set up here for magnets.", "Coordinates of k are in the reciprocal axes of the conventional cell.", "The remaining notes are on the crystal's structure and ground state.", "r²SCAN can make the volume of a compound of divalent Eu 5% too small.", "r²SCAN puts europium's filled 4f states too high, so the real gap may be much wider than r²SCAN's.", "r²SCAN can choose the wrong magnetic order, or give one to a crystal that really has none."], "caution": "The crystal's structure or ground state is in some doubt; see the notes after the results.", "structure": {"cell": {"a": 6.477, "c": 7.636}, "sites": [["Li", "4d", 0, 0.5, 0.25], ["Eu", "2a", 0, 0, 0], ["Si", "2b", 0, 0, 0.5], ["S", "8i", 0.1914, 0.1914, 0.3416]], "relaxed_in": "r²SCAN", "starting_structure": "a calculated one, made by putting other elements into a structure from the Materials Project or the Crystallography Open Database and relaxing it with the learned potential PET-OMat"}, "values": {"band_gap_eV": 2.63, "gap_type": "direct", "valence_top_at": "zone-boundary point k = (0, 0, 1)", "conduction_bottom_at": "zone-boundary point k = (0, 0, 1)", "least_direct_gap_eV": 2.63, "band_gap_with_spin_orbit_eV": null}, "ground_state": {"method": "r²SCAN", "program": "our DFT code", "energy_above_hull_meV_per_atom": 0, "band_gap_eV": 0.79, "magnetic_order": "ferromagnetic", "kind_of_order_is_decided_in_this_method": false}, "notes_on_the_results": {"notes": ["Both edges belong to the majority spin.", "The remaining notes are on the crystal's structure and ground state.", "The magnetic order is undecided, since the lowest states are too close to rank with confidence.", "The gap depends on the order: in r²SCAN and on the same k-points, another state, with opposed spins and no net moment, has a gap that is 0.10 eV wider."]}, "run_times": {"this_property": ["Our DFT code, HSE06 single point with band energies (8 atoms, 75 k-points, bands at 6 k-points, spin-polarised): 16 s on 16 vCPUs (AMD EPYC)."]}}